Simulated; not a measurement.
{"formula": "C6H5F", "space_group": "P4_32_12", "property": "electric field gradients and quadrupole couplings", "method": {"name": "r²SCAN+rVV10", "program": "dft", "known_error": "In our tests on 74 crystals, 83 quadrupole couplings of various elements lay typically 10% from the measured ones, and within 25% four times in five, though small ones can be far off."}, "notes": ["The gradients are for atoms at rest. Vzz is the tensor's principal value of largest size. A coupling is the size of eQVzz/h, for the isotope's tabulated quadrupole moment Q (Stone, IAEA, INDC(NDS)-0833, 2021). A site's number counts its element's sites in the structure's order.", "Our tests had no ²H. Where water or a CH₃, NH₃ or NH₄ group turns, a measured coupling is an average, and can be far smaller.", "The remaining notes are on the crystal's structure and ground state.", "In a crystal of molecules, the gap in r²SCAN+rVV10 was typically 35 to 45% narrower than by G₀W₀ in our tests."], "caution": "Some of these results are doubtful; see the notes after them.", "structure": {"cell": {"a": 5.622, "c": 14.372}, "sites": [["C", "4a", 0.0125, 0.0125, 0], ["C", "4a", 0.6674, 0.6674, 0], ["C", "8b", 0.0454, 0.8145, 0.9445], ["C", "8b", 0.1311, 0.359, 0.4445], ["H", "4a", 0.531, 0.531, 0], ["H", "8b", -0.0148, 0.6114, 0.1508], ["H", "8b", 0.2037, 0.7984, 0.9021], ["F", "4a", 0.1832, 0.1832, 0]], "relaxed_in": "r²SCAN+rVV10", "starting_structure": "a measured one from the Crystallography Open Database"}, "values": {"sites": {"C1": {"Vzz_1e21_V_per_m2": -4.56, "asymmetry": 0.86}, "C2": {"Vzz_1e21_V_per_m2": 2.67, "asymmetry": 0.08}, "C3": {"Vzz_1e21_V_per_m2": 2.3, "asymmetry": 0.22}, "C4": {"Vzz_1e21_V_per_m2": 3.15, "asymmetry": 0.09}, "H1": {"Vzz_1e21_V_per_m2": 2.88, "asymmetry": 0.06, "Vzz_axis": "at right angles to c (towards a neighbouring C)", "isotope": "2H", "quadrupole_coupling_size_MHz": 0.199, "highest_NQR_line_MHz": 0.152}, "H2": {"Vzz_1e21_V_per_m2": 2.86, "asymmetry": 0.06, "Vzz_axis": "towards a neighbouring C", "isotope": "2H", "quadrupole_coupling_size_MHz": 0.197, "highest_NQR_line_MHz": 0.151}, "H3": {"Vzz_1e21_V_per_m2": 2.9, "asymmetry": 0.07, "Vzz_axis": "towards a neighbouring C", "isotope": "2H", "quadrupole_coupling_size_MHz": 0.2, "highest_NQR_line_MHz": 0.154}, "F": {"Vzz_1e21_V_per_m2": 27.1, "asymmetry": 0.18}}}, "ground_state": {"method": "r²SCAN+rVV10", "program": "dft", "energy_above_hull_meV_per_atom": 192, "magnetic_order": "none"}, "notes_on_the_results": {"notes": ["Where the asymmetry is near 1, Vzz's sign and axis say little.", "The remaining notes are on the crystal's structure and ground state.", "Its volume ends 7% smaller than in the measured structure from which it began. The calculation leaves out thermal and zero-point expansion."]}, "run_times": {"this_property": ["r²SCAN+rVV10 single point with electric field gradients (48 atoms, 100 k-points): 12 s on 16 vCPUs (AMD EPYC)."]}}